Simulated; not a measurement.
{"formula": "ZrVPt6", "space_group": "P4/mmm", "property": "electric field gradients and quadrupole couplings", "method": {"name": "r²SCAN", "program": "dft", "known_error": "These runs use the DFT code's usual PAW data, as the ground state did."}, "notes": ["The gradients are for atoms at rest. Vzz is the tensor's principal value of largest size. A coupling is the size of eQVzz/h, for the isotope's tabulated quadrupole moment Q (Stone, IAEA, INDC(NDS)-0833, 2021). A site's number counts its element's sites in the structure's order.", "Spin–orbit coupling is left out, which can move the gradients at and beside Pt. In our tests it moved some heavy elements' by next to nothing, and Bi's in Bi₂Se₃ by over half.", "The gradients are those of the magnetic state, whose order, uneven filling of the orbitals or slight distortion can give a site a gradient or an asymmetry that the structure's symmetry forbids. Where it makes a site's atoms differ, the largest is given. An NQR line leaves out the hyperfine field of that order, which would split it.", "The remaining notes are on the crystal's structure and ground state.", "r²SCAN can give a metal moments that are too large, or that the real one lacks, and can choose the wrong order."], "caution": "Some of these results are doubtful; see the notes after them.", "structure": {"cell": {"a": 3.967, "c": 7.925}, "sites": [["Zr", "1a", 0, 0, 0], ["V", "1b", 0, 0, 0.5], ["Pt", "1c", 0.5, 0.5, 0], ["Pt", "1d", 0.5, 0.5, 0.5], ["Pt", "4i", 0, 0.5, 0.2562]], "relaxed_in": "r²SCAN", "starting_structure": "a calculated one from the Alexandria database"}, "values": {"sites": {"Zr": {"Vzz_1e21_V_per_m2": null}, "V": {"Vzz_1e21_V_per_m2": 0.57, "asymmetry": 0.0, "isotope": "51V", "quadrupole_coupling_size_MHz": 0.715, "highest_NQR_line_MHz": 0.153}, "Pt1": {"Vzz_1e21_V_per_m2": -9.47, "asymmetry": 0.0, "Vzz_axis": "along c"}, "Pt2": {"Vzz_1e21_V_per_m2": -2.87, "asymmetry": 0.0, "Vzz_axis": "along c"}, "Pt3": {"Vzz_1e21_V_per_m2": -5.86, "asymmetry": 0.09, "Vzz_axis": "at right angles to c"}}}, "ground_state": {"method": "r²SCAN", "program": "dft", "energy_above_hull_meV_per_atom": 21, "magnetic_order": "ferromagnetic"}, "notes_on_the_results": {"notes": ["In 10²¹ V/m², Vzz comes out as −0.16 (asymmetry 0.00) at Zr. That isn't given as a value, since it changes much with the k-points.", "At Pt2, a coarser mesh of k-points changes the gradient by 6%.", "By Löwdin's projections in the DFT code, Pt1's d orbitals hold 8.97 electrons, and dxy + dx²−y² − (dxz + dyz)/2 − dz² is +0.01, with z along the axis of Vzz; Pt2's d orbitals hold 8.98 electrons, and dxy + dx²−y² − (dxz + dyz)/2 − dz² is +0.05, with z along the axis of Vzz; Pt3's d orbitals hold 8.98 electrons, and dxy + dx²−y² − (dxz + dyz)/2 − dz² is +0.03, with z along the axis of Vzz. These counts move charge from anions to cations, so they compare only between sites with like neighbours, and to about 0.03 electron. A positive imbalance makes Vzz more positive, but uneven p orbitals, which aren't counted, often outweigh it.", "The gradient at Pt1, Pt2 and Pt3 is what is left of large parts that cancel.", "At V, a coarser mesh of k-points may change the gradient by up to a quarter, or by 0.04 × 10²¹ V/m² where it is small.", "We haven't compared a gradient at Pt1, Pt2 and Pt3 with measurement, so the known error doesn't cover it."]}, "run_times": {"this_property": ["r²SCAN single point with electric field gradients (8 atoms, 3,150 k-points, spin-polarised): 61 s on 16 vCPUs (Intel Xeon).", "r²SCAN single point with electric field gradients on a coarser k-mesh as a check (8 atoms, 1,536 k-points, spin-polarised): 94 s on 4 vCPUs (Intel Xeon).", "r²SCAN single point (8 atoms, 784 k-points, spin-polarised): 63 s on 4 vCPUs (AMD EPYC).", "Together these used 27 vCPU-minutes."]}}